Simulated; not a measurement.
{"material": "amorphous SiO₂/largely crystalline HfO₂ with an oxide layer of 75% Na and 25% Mo", "family": "dipole layers between amorphous silica and largely crystalline hafnia", "design": {"dopant": "Na", "codopant": "Mo", "share": 25}, "added_cations_1e14_per_cm2": {"Mo": 1.81, "Na": 5.44}, "method": "Learned potentials made this structure. NEP89 quenched the two films, and PET-MAD relaxed them, and then, with every mass set to 25 u, melted the middle of the stack at 5000 K, held it at 3200 K for 4.5 ps, cooled it to 1400 K in 9 ps and then to 100 K, and relaxed it. r²SCAN at 500 eV (PAW, Γ point, dipole correction) then relaxed it for up to 12 steps, towards 0.12 eV/Å. Atoms tagged 0 stayed where the potentials put them, and those tagged 2 moved as one body. The undoped stacks' and crystalline oxides' values were calculated beforehand in the DFT code, with the same PAW files. A threshold shift is the vacuum step of a blank, which is the same stack with a layer of HfO₂, less this stack's.", "check_against_measurements": "This method missed its check: for six elements, differences between mean shifts were 0.32 V off, where 0.25 was allowed and predicting no change gives 0.44. That supports a large change's direction, and not its size. The other quantities are unchecked. No measured shift was compared for Mo. No measured shift was compared for Na.", "limits": "There is no silicon channel, gate metal or fixed charge, and the layer was put at the interface by hand. The potentials have no explicit long-range electrostatics. PET-MAD's energies favour large dipoles more than r²SCAN's do, so it probably exaggerates differences between layers. The slab's free faces can set its gap. The melt's height is fixed by an assumed volume for each oxide, which the added thickness mostly repeats.", "note": "This is one small glass. Its step scatters from glass to glass by 0.6 to 1.2 V, depending on the layer, so only the mean of many is a prediction. A state's shares are as the DFT code divides it among the atoms, and another division would give other shares.", "zero_of_the_shifts": "The blank only adds HfO₂ to HfO₂, which should shift nothing, yet its vacuum step lies 0.26 ± 0.05 V from that of the stack with no layer, for an unknown cause. So the zero of these shifts is unsure by about that much, and those from the blank were mostly more negative than the measured ones.", "threshold_shift_of_all_cells_V": {"mean": -1.388, "standard_error": 0.07, "cells": 127, "mean_from_the_stack_with_no_layer": -1.122}, "r2SCAN": {"vacuum_step_hafnia_less_silica_eV": -1.674, "slab_gap_eV": 2.606, "highest_filled_state_shares": {"Si": 0.05, "O": 0.95, "Hf": 0.0, "Mo": 0.0, "Na": 0.0}, "lowest_empty_state_shares": {"Si": 0.01, "O": 0.39, "Hf": 0.04, "Mo": 0.56, "Na": 0.01}, "threshold_shift_V": -0.238, "largest_force_left_eV_per_angstrom": 0.082, "dopants": {"Mo": {"effective_coordination_number": 4.3, "oxygen_bond_angstrom": 1.832, "share_of_its_oxygens_on_Si": 0.27, "share_of_its_oxygens_on_Hf": 0.45}, "Na": {"effective_coordination_number": 3.72, "oxygen_bond_angstrom": 2.398, "share_of_its_oxygens_on_Si": 0.62, "share_of_its_oxygens_on_Hf": 0.24}}, "Si_O_Si_bridges": 45, "oxygens_on_one_Si": 7, "O_O_bonds": 0}, "structure_from_the_learned_potentials": {"cell_angstrom": [10.5, 10.5, 29.0], "elements": "Si Si O O O O Si Si O Si Si Si O O Si O O O O O Si Si Si O Si Si O O Si Si O Si O O O O O Si Si O O O O O O O O O O O Si O Si O O O Si O O O Si O O O O O O O O Si Si O O O O O O O O Hf Hf O Hf Hf O O Hf O O Hf Hf O O O Hf O O O O O O O Hf O O Hf Hf Hf Hf O O Hf Hf O O O Hf Hf O O O O O O Hf O O Hf Hf O O O O Hf O O Hf O O O Hf O Hf O Mo Na O O O O Na Na Na O O Mo O Na O Na O", "tags": "01010001011101111101010101100000111011110001101110110101101000011001101012222211222222211221121212121111111222211221222111212212121221111122111111111111111111111", "positions_angstrom": [[0.085, 1.847, 6.408], [1.015, 8.121, 9.414], [5.733, 1.923, 9.07], [1.53, 2.362, 11.44], [9.48, 2.924, 5.776], [9.494, 8.159, 6.348], [8.336, 3.964, 6.403], [10.471, 9.229, 11.976], [6.788, 7.422, 6.118], [3.157, 2.768, 11.346], [5.958, 1.748, 10.763], [5.507, 8.306, 13.496], [6.843, 3.628, 5.829], [5.453, 5.907, 11.64], [4.255, 6.948, 11.282], [3.309, 3.855, 12.536], [5.254, 7.398, 14.798], [9.5, 0.1, 11.678], [8.656, 5.58, 6.299], [8.411, 9.243, 9.773], [0.212, 9.227, 6.699], [0.168, 3.372, 11.547], [4.4, 2.756, 8.675], [9.35, 3.015, 12.511], [8.275, 7.118, 6.78], [8.776, 7.621, 9.885], [1.183, 9.032, 10.785], [4.267, 8.167, 5.336], [3.259, 9.254, 6.087], [3.869, 7.798, 8.455], [1.657, 8.867, 5.975], [5.261, 3.991, 6.09], [8.202, 0.596, 18.174], [7.763, 6.564, 10.592], [2.848, 6.175, 11.403], [4.216, 2.88, 5.465], [6.877, 7.733, 12.806], [7.062, 2.552, 15.772], [6.994, 6.351, 11.94], [3.505, 3.383, 9.878], [1.594, 2.156, 5.859], [10.28, 0.24, 6.212], [2.362, 7.375, 8.883], [4.596, 7.759, 9.912], [0.719, 9.459, 13.355], [8.092, 7.309, 8.4], [6.769, 2.94, 11.575], [4.247, 8.091, 12.456], [4.391, 1.634, 11.404], [3.715, 9.208, 7.657], [7.778, 3.525, 12.759], [8.564, 1.465, 9.555], [5.203, 6.975, 6.015], [7.793, 5.16, 12.708], [8.313, 3.641, 7.984], [6.826, 0.41, 11.071], [8.369, 0.157, 10.494], [0.012, 2.103, 8.009], [10.316, 7.069, 9.586], [4.516, 6.73, 7.455], [3.172, 1.799, 6.136], [5.078, 5.465, 5.39], [3.427, 1.845, 7.747], [0.8, 4.738, 12.189], [10.03, 3.584, 10.081], [3.462, 0.288, 5.579], [4.916, 3.97, 7.702], [5.544, 9.874, 13.749], [7.201, 3.224, 14.234], [9.313, 2.744, 8.877], [2.335, 5.211, 12.639], [0.502, 9.185, 8.317], [6.331, 1.144, 15.266], [4.373, 4.214, 21.851], [1.896, 2.458, 23.609], [4.705, 5.963, 23.663], [9.955, 2.456, 23.663], [1.896, 5.961, 23.609], [3.951, 9.703, 16.088], [9.549, 5.915, 18.389], [3.262, 9.46, 22.136], [7.145, 9.462, 23.607], [5.85, 7.709, 23.237], [0.599, 4.206, 23.238], [4.373, 0.711, 21.852], [1.845, 7.711, 21.65], [0.598, 7.707, 23.237], [5.513, 7.908, 17.905], [8.236, 2.454, 19.955], [0.601, 0.706, 23.238], [8.513, 9.459, 22.136], [8.588, 2.374, 16.266], [5.736, 5.857, 19.516], [9.625, 0.708, 21.851], [4.291, 2.369, 18.04], [7.095, 7.707, 21.65], [0.449, 9.488, 19.801], [1.896, 9.458, 23.609], [2.972, 9.411, 19.966], [7.147, 5.962, 23.61], [3.273, 4.256, 17.992], [8.26, 4.296, 18.13], [6.951, 4.189, 19.587], [2.928, 7.709, 17.94], [5.7, 2.602, 19.545], [1.576, 7.706, 19.527], [1.679, 4.178, 19.459], [3.262, 5.963, 22.136], [5.848, 0.709, 23.238], [4.704, 9.459, 23.662], [7.143, 2.458, 23.607], [4.211, 9.526, 18.332], [9.521, 9.484, 18.401], [9.956, 5.957, 23.66], [1.845, 4.21, 21.653], [5.688, 9.456, 19.842], [8.512, 2.456, 22.137], [8.513, 5.958, 22.135], [4.702, 2.463, 23.664], [8.247, 9.318, 19.99], [2.943, 0.727, 18.076], [0.161, 0.637, 17.853], [9.623, 4.205, 21.852], [8.263, 6.014, 20.03], [3.262, 2.462, 22.136], [7.095, 0.709, 21.651], [2.992, 2.487, 19.919], [5.848, 4.211, 23.239], [9.41, 2.445, 18.153], [7.093, 4.211, 21.653], [0.092, 7.724, 17.975], [1.845, 0.712, 21.651], [9.624, 7.708, 21.848], [6.825, 7.728, 19.568], [7.245, 8.766, 15.684], [3.908, 2.001, 15.97], [6.783, 0.727, 19.532], [2.969, 5.999, 19.971], [4.374, 7.711, 21.849], [9.955, 9.457, 23.662], [1.559, 0.778, 19.511], [0.478, 5.942, 19.798], [4.204, 6.106, 18.217], [5.437, 0.62, 17.992], [6.676, 7.213, 16.23], [9.908, 6.374, 13.337], [0.257, 4.263, 17.9], [3.302, 0.754, 13.823], [2.388, 5.81, 14.082], [0.459, 2.478, 19.642], [4.204, 4.438, 15.092], [2.891, 9.936, 12.048], [1.18, 0.517, 14.846], [9.484, 7.976, 11.766], [5.284, 5.805, 16.596], [4.515, 0.549, 15.062], [8.041, 7.543, 17.937], [2.933, 7.59, 15.278], [7.903, 6.144, 15.689], [7.782, 10.271, 13.918], [6.015, 3.167, 16.855]]}, "structure_after_r2SCAN": {"cell_angstrom": [10.5, 10.5, 29.0], "elements": "Si Si O O O O Si Si O Si Si Si O O Si O O O O O Si Si Si O Si Si O O Si Si O Si O O O O O Si Si O O O O O O O O O O O Si O Si O O O Si O O O Si O O O O O O O O Si Si O O O O O O O O Hf Hf O Hf Hf O O Hf O O Hf Hf O O O Hf O O O O O O O Hf O O Hf Hf Hf Hf O O Hf Hf O O O Hf Hf O O O O O O Hf O O Hf Hf O O O O Hf O O Hf O O O Hf O Hf O Mo Na O O O O Na Na Na O O Mo O Na O Na O", "tags": "01010001011101111101010101100000111011110001101110110101101000011001101012222211222222211221121212121111111222211221222111212212121221111122111111111111111111111", "positions_angstrom": [[0.085, 1.847, 6.408], [1.016, 8.107, 9.392], [5.733, 1.923, 9.07], [1.532, 2.277, 11.397], [9.48, 2.924, 5.776], [9.494, 8.159, 6.348], [8.336, 3.964, 6.403], [10.45, 9.177, 11.942], [6.788, 7.422, 6.118], [3.155, 2.67, 11.309], [5.94, 1.644, 10.729], [5.666, 8.112, 13.385], [6.843, 3.628, 5.829], [5.472, 5.759, 11.412], [4.269, 6.838, 11.232], [3.327, 3.733, 12.519], [5.499, 7.173, 14.681], [9.461, 0.034, 11.669], [8.656, 5.58, 6.299], [8.46, 9.189, 9.74], [0.212, 9.227, 6.699], [0.187, 3.295, 11.528], [4.4, 2.756, 8.675], [9.379, 2.901, 12.473], [8.275, 7.118, 6.78], [8.824, 7.556, 9.88], [1.173, 9.001, 10.778], [4.267, 8.167, 5.336], [3.259, 9.254, 6.087], [3.869, 7.798, 8.455], [1.657, 8.867, 5.975], [5.261, 3.991, 6.09], [8.649, 0.16, 17.852], [7.943, 6.322, 10.504], [2.86, 6.072, 11.388], [4.216, 2.88, 5.465], [6.946, 7.543, 12.572], [7.42, 2.23, 15.667], [7.02, 6.14, 11.75], [3.509, 3.362, 9.883], [1.594, 2.156, 5.859], [10.28, 0.24, 6.212], [2.362, 7.375, 8.883], [4.576, 7.76, 9.922], [0.637, 9.378, 13.358], [8.092, 7.309, 8.4], [6.75, 2.773, 11.618], [4.308, 7.912, 12.473], [4.368, 1.525, 11.354], [3.715, 9.208, 7.657], [7.81, 3.368, 12.737], [8.578, 1.452, 9.56], [5.203, 6.975, 6.015], [7.732, 4.983, 12.63], [8.313, 3.641, 7.984], [6.798, 0.293, 10.957], [8.364, 0.104, 10.446], [0.012, 2.103, 8.009], [10.355, 7.02, 9.528], [4.516, 6.73, 7.455], [3.172, 1.799, 6.136], [5.078, 5.465, 5.39], [3.427, 1.845, 7.747], [0.824, 4.641, 12.209], [10.041, 3.576, 10.077], [3.462, 0.288, 5.579], [4.916, 3.97, 7.702], [5.809, 9.69, 13.58], [7.322, 3.098, 14.25], [9.313, 2.744, 8.877], [2.366, 5.101, 12.631], [0.502, 9.185, 8.317], [6.677, 0.865, 15.125], [4.788, 3.767, 21.52], [2.312, 2.011, 23.278], [5.121, 5.516, 23.332], [10.371, 2.009, 23.333], [2.312, 5.514, 23.279], [4.314, 9.392, 15.888], [9.999, 5.482, 18.077], [3.678, 9.013, 21.805], [7.561, 9.015, 23.277], [6.266, 7.262, 22.907], [1.014, 3.758, 22.908], [4.788, 0.264, 21.521], [2.26, 7.264, 21.32], [1.013, 7.26, 22.907], [5.944, 7.467, 17.607], [8.66, 2.013, 19.604], [1.017, 0.259, 22.908], [8.929, 9.012, 21.805], [8.997, 1.982, 15.948], [6.169, 5.385, 19.168], [10.041, 0.261, 21.52], [4.705, 1.937, 17.894], [7.511, 7.26, 21.32], [0.86, 9.065, 19.467], [2.312, 9.012, 23.278], [3.384, 8.954, 19.661], [7.562, 5.515, 23.28], [3.716, 3.832, 17.719], [8.767, 3.869, 17.816], [7.347, 3.682, 19.185], [3.368, 7.282, 17.623], [6.094, 2.095, 19.428], [2.014, 7.272, 19.2], [2.107, 3.768, 19.131], [3.677, 5.516, 21.806], [6.263, 0.262, 22.908], [5.12, 9.012, 23.332], [7.558, 2.011, 23.277], [4.65, 9.089, 18.058], [9.958, 9.05, 18.056], [10.371, 5.51, 23.33], [2.261, 3.763, 21.322], [6.123, 8.995, 19.545], [8.928, 2.01, 21.806], [8.928, 5.51, 21.805], [5.118, 2.016, 23.333], [8.682, 8.856, 19.643], [3.377, 0.297, 17.833], [0.612, 0.195, 17.466], [10.038, 3.758, 21.521], [8.688, 5.574, 19.696], [3.678, 2.015, 21.805], [7.51, 0.262, 21.321], [3.391, 2.065, 19.629], [6.263, 3.764, 22.909], [9.844, 2.018, 17.83], [7.508, 3.764, 21.322], [0.534, 7.294, 17.647], [2.261, 0.265, 21.32], [10.039, 7.261, 21.518], [7.268, 7.257, 19.248], [7.591, 8.417, 15.404], [4.36, 1.797, 15.814], [7.218, 0.269, 19.223], [3.4, 5.583, 19.636], [4.789, 7.264, 21.519], [10.371, 9.01, 23.332], [1.958, 0.339, 19.202], [0.908, 5.514, 19.491], [4.651, 5.667, 17.875], [5.855, 0.196, 17.728], [7.077, 6.835, 15.917], [9.771, 6.265, 13.287], [0.738, 3.85, 17.568], [3.482, 0.48, 13.795], [2.49, 5.657, 14.083], [0.876, 2.042, 19.303], [4.417, 4.126, 14.774], [2.924, 9.778, 12.0], [1.262, 0.309, 14.953], [9.484, 7.911, 11.687], [5.767, 5.355, 16.256], [4.81, 0.284, 14.903], [8.461, 7.065, 17.584], [3.107, 7.415, 15.189], [8.317, 5.852, 15.246], [8.115, 10.044, 13.821], [6.586, 2.766, 16.99]]}, "run_times": ["melt and quench of 2 cells with the learned potential PET-MAD, 64 runs (161 atoms): 1,928 to 7,036 s each on 4 vCPUs (AMD EPYC, Intel Xeon).", "r²SCAN relaxation, 127 runs (161 atoms): 103 to 718 s each on 16 vCPUs (AMD EPYC, Intel Xeon).", "HSE06 single point, 4 runs (161 atoms): 745 to 790 s each on 16 vCPUs (AMD EPYC, Intel Xeon)."]}